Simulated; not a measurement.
{"formula": "CoNi2", "space_group": "P2_1/m", "property": "Bader charges", "method": {"name": "r²SCAN, with Bader's analysis of the density", "program": "our DFT code", "known_error": "In our tests on over 100 crystals, our DFT code's and VASP's mean charges of an element differed by 0.01 e in the median, and by about 0.3 e at most, in perchlorates, where our DFT code's match a calculation with all the electrons."}, "notes": ["A Bader charge is not an oxidation state: in a salt it's usually smaller, and in an alloy it also counts how the atoms share the space.", "Our own script averages the atoms' charges, and gives any maximum of the density on a bond between two like atoms of a non-metal or metalloid to those atoms.", "Electrons between the atoms, as in an electride, count as an atom's unless the density has a maximum there.", "The remaining notes are on the crystal's structure and ground state.", "r²SCAN puts the magnetic metals Cr, Fe and Co too low in energy beside many of their compounds, so one that has been made can seem unstable, most of all where that element is among its competing phases.", "r²SCAN can give a metal moments that are too large, or that the real one lacks, and can choose the wrong order."], "structure": {"cell": {"a": 4.291, "b": 2.445, "c": 6.041, "beta": 90.3}, "sites": [["Co", "2e", 0.0864, 0.25, 0.3331], ["Ni", "2e", 0.4148, 0.25, 0.665], ["Ni", "2e", 0.7504, 0.25, 0.0013]], "relaxed_in": "r²SCAN", "starting_structure": "a calculated one from the Alexandria database"}, "values": {"mean_charges_e": {"Co": 0.13, "Ni": -0.07}, "mean_basin_volumes_Å3": {"Co": 10.4, "Ni": 10.6}}, "ground_state": {"method": "r²SCAN", "program": "our DFT code", "energy_above_hull_meV_per_atom": 26, "magnetic_order": "ferromagnetic"}, "notes_on_the_results": {"notes": ["The remaining notes are on the crystal's structure and ground state.", "Another structure of this formula, one from Alexandria in space group Immm, lies 21 meV per atom below the crystal."]}, "run_times": {"this_property": ["Our DFT code, r²SCAN single point with Bader charges (6 atoms, 1,280 k-points, spin-polarised): 38 s on 16 vCPUs (AMD EPYC)."]}}